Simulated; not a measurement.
{"formula": "GeAs2Se4", "space_group": "R-3m", "property": "infrared spectrum", "method": {"name": "r²SCAN+rVV10, from the harmonic vibrations at Γ and the Born charges, with the response to a field in r²SCAN", "program": "dft", "known_error": "In our tests of r²SCAN on 200 measured infrared and Raman lines of 41 crystals, half of the frequencies were within 1.6% and nine in ten within 7%, soft ones worst, but no intensity was compared with a measurement."}, "notes": ["By symmetry, the optical modes are 3A1g + 3Eg, seen in Raman spectra alone; and 3A2u + 3Eu, seen in infrared spectra alone.", "Only a few kinds of bond are examined in naming a mode's motion, so it may also stretch others.", "The lines are at their harmonic, transverse frequencies, and a negative one is imaginary. Stability away from Γ wasn't calculated. Intensities are areas, averaged over directions and for a mole of the formula as it's written. A relative one has the largest as 100, and is null where symmetry forbids the line. Brackets give the direction of the field that is absorbed. Only the main shares of the kinetic energy are given."], "caution": "Some of these results are doubtful; see the notes after them.", "structure": {"cell": {"a": 3.82, "c": 37.696}, "sites": [["Ge", "3a", 0, 0, 0], ["As", "6c", 0, 0, 0.4239], ["Se", "6c", 0, 0, 0.1282], ["Se", "6c", 0, 0, 0.2896]], "relaxed_in": "r²SCAN+rVV10", "starting_structure": "a calculated one, made by putting other elements into a structure from the Materials Project or the Crystallography Open Database and relaxing it with the learned potential PET-OMat"}, "values": {"infrared_active_lines": 6, "strongest_line_cm-1": null, "as_calculated_for_the_unstable_structure": {"strongest_line_cm-1": null, "its_intensity_km_per_mol": null, "total_intensity_km_per_mol": 10623, "highest_polar_longitudinal_frequency_cm-1": 236, "lines": [{"frequency_cm-1": -64, "symmetry": "Eu (⊥ c)", "relative_intensity": 100, "raman_active": false, "kinetic_energy": "As 45%, Se 41%", "motion": "stretches As–Se"}, {"frequency_cm-1": 40, "symmetry": "Eg", "relative_intensity": null, "raman_active": true, "kinetic_energy": "As 69%, Se 31%"}, {"frequency_cm-1": 74, "symmetry": "A1g", "relative_intensity": null, "raman_active": true, "kinetic_energy": "Se 61%, As 39%"}, {"frequency_cm-1": 83, "symmetry": "Eu (⊥ c)", "relative_intensity": 0, "raman_active": false, "kinetic_energy": "Ge 59%, Se 22%, As 19%"}, {"frequency_cm-1": 121, "symmetry": "Eg", "relative_intensity": null, "raman_active": true, "kinetic_energy": "Se 71%, As 29%", "motion": "stretches As–Se"}, {"frequency_cm-1": 122, "symmetry": "A2u (∥ c)", "relative_intensity": 0, "raman_active": false, "kinetic_energy": "Se 73%"}, {"frequency_cm-1": 145, "symmetry": "Eg", "relative_intensity": null, "raman_active": true, "kinetic_energy": "Se 99%"}, {"frequency_cm-1": 146, "symmetry": "Eu (⊥ c)", "relative_intensity": 0, "raman_active": false, "kinetic_energy": "Se 78%"}, {"frequency_cm-1": 164, "symmetry": "A1g", "relative_intensity": null, "raman_active": true, "kinetic_energy": "Se 100%"}, {"frequency_cm-1": 169, "symmetry": "A2u (∥ c)", "relative_intensity": 5, "raman_active": false, "kinetic_energy": "Ge 62%, Se 33%"}, {"frequency_cm-1": 233, "symmetry": "A2u (∥ c)", "relative_intensity": 0, "raman_active": false, "kinetic_energy": "As 54%, Se 35%", "motion": "stretches As–Se"}, {"frequency_cm-1": 242, "symmetry": "A1g", "relative_intensity": null, "raman_active": true, "kinetic_energy": "As 61%, Se 39%", "motion": "stretches As–Se"}]}}, "ground_state": {"method": "r²SCAN+rVV10", "program": "dft", "energy_above_hull_meV_per_atom": 73, "magnetic_order": "none"}, "notes_on_the_results": {"notes": ["The mode at 64i cm⁻¹ would give the strongest line if its frequency were real. No line or strength counts as a value, since the structure is unstable.", "The Born charges, as means over directions and each element's atoms, are 5.43 for Ge, 7.28 for As and −5.00 for Se. A line's dipole needn't follow from the mean Born charges, since their principal values run from 3.43 to 6.43 for Ge, from 2.66 to 9.60 for As and from −6.47 to −0.83 for Se.", "An imaginary frequency means that in r²SCAN+rVV10 the crystal would distort along that vibration. Moving the atoms along the vibration at 64i cm⁻¹ would lower the space group to Cm or C2, or further, depending on how its components are combined.", "The remaining notes are on the crystal's structure and ground state.", "At its size, the gap in r²SCAN+rVV10 is typically 20 to 40% too narrow, by our tests, and can be under half the real one."]}, "run_times": {"this_property": ["r²SCAN+rVV10 finite-difference Γ-point phonons with their ground state (7 atoms, 256 k-points): 37 s on 16 vCPUs (AMD EPYC).", "r²SCAN DFPT permittivity and Born charges with their ground state (7 atoms, 256 k-points, 1,352-point k-mesh for the density and further k-points of its own for the field's response): 2.9 min on 4 vCPUs (AMD EPYC 9R45).", "Together these used 21 vCPU-minutes."]}}